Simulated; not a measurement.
{"formula": "MnSbTe2I", "space_group": "C2/m", "property": "magnetic ordering temperature, exchange couplings and magnons", "method": {"name": "r²SCAN+rVV10 fit to collinear orders' energies, with a classical Monte Carlo", "program": "The DFT code and UppASD 6.0.2", "known_error": "On insulators in our tests, it came within a quarter of the measured ordering temperature for 8 of 17, and was mostly too high."}, "notes": ["The couplings are from the energies of collinear orders, with the relaxed crystal held. 12 runs were made, in cells of up to 20 atoms. The k-meshes have 18 to 40 points.", "The Curie–Weiss temperature is much rougher than an ordering temperature, and can have the wrong sign where couplings compete.", "With the same couplings, quantum spins S would have mean-field and Curie–Weiss temperatures (S + 1)/S times as large as these classical ones.", "For Cr, Mn, Fe and Ni, r²SCAN's couplings are about 1.2 to 2.2 times too strong (judging by Alaei et al., arXiv:2504.15764). Classical spins order too low, which partly hides that in the temperature.", "An element's sites are numbered as they come in the structure.", "The values leave out spin–orbit coupling.", "The remaining notes are on the crystal's structure and ground state.", "Without a U, the gap in r²SCAN+rVV10 of a compound with moments on an open d shell can be several times too narrow.", "With spin–orbit coupling a gap in r²SCAN+rVV10 is usually too narrow, so it needn't be nearer the real one than the gap without.", "r²SCAN+rVV10 can choose the wrong magnetic order, or give one to a crystal that really has none."], "caution": "Some of these results are doubtful; see the notes after them.", "structure": {"cell": {"a": 13.977, "b": 4.22, "c": 10.673, "beta": 89.51}, "sites": [["Mn", "2a", 0, 0, 0], ["Mn", "2c", 0, 0, 0.5], ["Sb", "4i", 0.2877, 0, 0.187], ["Te", "4i", 0.0735, 0, 0.7538], ["Te", "4i", 0.3633, 0, 0.9404], ["I", "4i", 0.3692, 0, 0.5726]], "relaxed_in": "r²SCAN+rVV10", "starting_structure": "a calculated one, made by putting other elements into a structure from the Materials Project or the Crystallography Open Database and relaxing it with the learned potential PET-OMat"}, "values": {"neel_temperature_K": null}, "ground_state": {"method": "r²SCAN+rVV10", "program": "dft", "energy_above_hull_meV_per_atom": 10, "magnetic_order": "antiferromagnetic"}, "notes_on_the_results": {"notes": ["The fit is too poor for any of the figures below to be given as a value. Such a misfit comes from couplings of more than two spins, from orbitals that are filled differently in different orders, or from longer couplings than could be fitted.", "They are fitted to E = −Σ J e·e over pairs of unit vectors, so a positive J favours parallel spins. There are 6 couplings, out to 7.3 Å, which take in those of longer bonds. Of the couplings, 4 are too small to tell from none, and taken as none. The model lacks a coupling between spins two steps apart along a row of neighbours, at 8.4 Å, which no order in a merely doubled cell can show. The fit misses the energies by 3.6 meV per spin, where those energies span 26 meV per spin. The spins are Mn1 5.0 and Mn2 5.0 μB, by the orders' net moments.", "The chief couplings in meV, each with the first atom's number of such neighbours and how their spins lie: Mn1–Mn2 −6.87 (2 at 5.34 Å, opposed); Mn1–Mn1 −6.54 (4 at 7.30 Å, opposed).", "All of one atom's couplings add up to: Mn1 +39.9, Mn2 +13.7 meV. In such a sum each counts as positive where it favours this order. In the model, parallel spins lie 27 meV per spin above this order, with the structure held.", "In the model this order is stable against every small turn, so no spiral, canting or other order lies lower.", "In a classical Monte Carlo (UppASD) it orders at 79 K, against 124 K in mean field. The Curie–Weiss temperature is −104 K for these classical spins.", "Magnons, by UppASD's linear spin-wave theory without anisotropy: their band is 16 meV wide, and long waves travel at 5.6 km/s in the fastest direction and 1.7 in the slowest.", "The remaining notes are on the crystal's structure and ground state.", "The ground state's band edges weren't searched for again with spin–orbit coupling, so its gap with that may be too wide."]}, "run_times": {"this_property": ["r²SCAN+rVV10 single point, 10 runs (20 atoms, spin-polarised): from 8 s (18 k-points) to 38 s (20 k-points) on 16 vCPUs, summing to 3.5 min.", "r²SCAN+rVV10 single point, 2 runs (10 atoms, 40 k-points, spin-polarised): 24 s each on 4 vCPUs (Intel Xeon).", "UppASD, classical Heisenberg Monte Carlo temperature scan with the model's ground state and spin waves (4 spins and 8 couplings per cell, supercells of some thousands of spins): 18 s on 16 vCPUs (AMD EPYC).", "Together these used 64 vCPU-minutes."]}}